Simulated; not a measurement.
{"formula": "Sc2CrMn3", "space_group": "P6_3/mmc", "property": "orbital make-up of the electronic states", "method": {"name": "r²SCAN, with Löwdin's projections of the states", "program": "our DFT code", "known_error": "In our tests on 61 crystals, our DFT code and VASP agreed within 0.05 eV on a centre and 1 point on a share nine times in ten, but another choice of orbitals often changes a share by 10 to 60% of itself, and typically moves a centre by 0.1 eV, or by 0.3 for an early metal's d and 0.7 for a metal's p."}, "notes": ["Our DFT code projects the states on free atoms' orbitals, made orthogonal by Löwdin's method, and our own script averages over energy, so counts and shares are approximate.", "A shell's centre is the mean energy of the middle 80% of its filled states, over all its element's atoms, and its marks are the means around their 10% and 90% points. Its count includes its share of the bonds, so a formally empty shell has one too.", "Energies are from the Fermi level, and states are counted down to −12 eV, or −17 for Sc 3d and Cr 3d. A shell may have gaps between its marks, so its centre is a mean and needn't be a level. Weight in a distant band can pull a mark far out, and the centre too.", "Densities of states are of both spins, and are converged to about 5%, except beside narrow peaks and in dips. Those at the Fermi level are averaged over about 0.1 eV, so beside a steep edge they take in its tail.", "The rest of the states lies in shells that aren't named, such as most elements' outer s, or in no orbital, as between the atoms. Most metals' empty p shells aren't projected on, so their neighbours' counts and shares take in part of that weight.", "The d shell of Sc is wide enough to take in part of the neighbours' states, so its weight in the filled states and at the Fermi level can be too high.", "The remaining notes are on the crystal's structure and ground state.", "r²SCAN puts the magnetic metals Cr, Fe and Co too low in energy beside many of their compounds, so one that has been made can seem unstable, most of all where that element is among its competing phases.", "r²SCAN can give a metal moments that are too large, or that the real one lacks, and can choose the wrong order.", "r²SCAN's large moments on Mn made several metals' volumes over 5% too large in our tests."], "caution": "The crystal's structure or ground state is in some doubt; see the notes after the results.", "structure": {"cell": {"a": 5.285, "c": 8.587}, "sites": [["Sc", "4f", "1/3", "2/3", 0.0703], ["Cr", "2a", 0, 0, 0], ["Mn", "6h", 0.83, 0.66, 0.25]], "relaxed_in": "r²SCAN", "starting_structure": "a calculated one from the Alexandria database"}, "values": {"filled_shells": {"Sc 3d": {"electrons_per_atom": 1.9, "centre_eV": -1.46, "lower_mark_eV": -3.7, "upper_mark_eV": -0.2}, "Cr 3d": {"electrons_per_atom": 5.0, "centre_eV": -2.24, "lower_mark_eV": -3.2, "upper_mark_eV": -0.9}, "Mn 3d": {"electrons_per_atom": 5.6, "centre_eV": -2.91, "lower_mark_eV": -3.9, "upper_mark_eV": -1.0}}, "states_at_the_fermi_level_per_eV_per_atom": 0.92, "mean_states_per_eV_per_atom_in_ranges_from_the_fermi_level": {"−1.5 to 0 eV": 0.82, "−0.3 to 0 eV": 1.0, "0 to 0.3 eV": 0.83, "0 to 1.5 eV": 1.1}, "shares_at_the_fermi_level_percent": {"Sc 3d": 41, "Mn 3d": 30, "Cr 3d": 10, "the rest": 20}, "states_at_the_fermi_level_per_eV_per_atom_of_its_element": {"Sc 3d": 1.12, "Cr 3d": 0.53, "Mn 3d": 0.55}}, "ground_state": {"method": "r²SCAN", "program": "our DFT code", "energy_above_hull_meV_per_atom": 7, "magnetic_order": "antiferromagnetic"}, "notes_on_the_results": {"notes": ["Within 1.5 eV of the Fermi level the density of states, per eV and atom and averaged over about 0.1 eV, is highest (1.70) at +1.35 eV. Within 1.5 eV of the Fermi level it is lowest (0.42) at the lower end of that range.", "The remaining notes are on the crystal's structure and ground state.", "A non-collinear magnetic order, of which none was calculated, is likely to be lower.", "In its magnetic order, a distortion strains the crystal by up to 0.6% and shifts atoms by up to 0.09 Å, which is averaged out in the structure that is given."]}, "run_times": {"this_property": ["Our DFT code, r²SCAN single point with density of states (24 atoms, 112 k-points, 832-point k-mesh for the density of states, spin-polarised): 3.4 min on 16 vCPUs (AMD EPYC)."]}}